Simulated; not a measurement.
{"formula": "Mg3MoPd12", "space_group": "P4/mmm", "property": "electric field gradients and quadrupole couplings", "method": {"name": "r²SCAN", "program": "our DFT code", "known_error": "In our tests on 74 crystals, 83 quadrupole couplings of various elements lay typically 10% from the measured ones, and within 25% four times in five, though small ones can be far off."}, "notes": ["The gradients are for atoms at rest. Vzz is the tensor's principal value of largest size. A coupling is the size of eQVzz/h, for the isotope's tabulated quadrupole moment Q (Stone, IAEA, INDC(NDS)-0833, 2021). A site's number counts its element's sites in the structure's order."], "caution": "Some of these results are doubtful; see the notes after them.", "structure": {"cell": {"a": 3.906, "c": 15.831}, "sites": [["Mg", "1a", 0, 0, 0], ["Mg", "2g", 0, 0, 0.2489], ["Mo", "1b", 0, 0, 0.5], ["Pd", "1c", 0.5, 0.5, 0], ["Pd", "1d", 0.5, 0.5, 0.5], ["Pd", "2h", 0.5, 0.5, 0.2533], ["Pd", "4i", 0, 0.5, 0.1258], ["Pd", "4i", 0, 0.5, 0.3807]], "relaxed_in": "r²SCAN", "starting_structure": "a calculated one from the Alexandria database"}, "values": {"sites": {"Mg1": {"Vzz_1e21_V_per_m2": 0.08, "asymmetry": 0.0, "Vzz_axis": "along c", "isotope": "25Mg", "quadrupole_coupling_size_MHz": 0.366, "highest_NQR_line_MHz": 0.11}, "Mg2": {"Vzz_1e21_V_per_m2": 0.16, "asymmetry": 0.0, "Vzz_axis": "along c", "isotope": "25Mg", "quadrupole_coupling_size_MHz": 0.753, "highest_NQR_line_MHz": 0.226}, "Mo": {"Vzz_1e21_V_per_m2": 1.37, "asymmetry": 0.0, "isotope": "95Mo", "quadrupole_coupling_size_MHz": 0.727, "highest_NQR_line_MHz": 0.218}, "Pd1": {"Vzz_1e21_V_per_m2": -4.16, "asymmetry": 0.0, "isotope": "105Pd", "quadrupole_coupling_size_MHz": 66.4, "highest_NQR_line_MHz": 19.9}, "Pd2": {"Vzz_1e21_V_per_m2": -7.84, "asymmetry": 0.0, "isotope": "105Pd", "quadrupole_coupling_size_MHz": 125, "highest_NQR_line_MHz": 37.5}, "Pd3": {"Vzz_1e21_V_per_m2": -4.24, "asymmetry": 0.0, "isotope": "105Pd", "quadrupole_coupling_size_MHz": 67.7, "highest_NQR_line_MHz": 20.3}, "Pd4": {"Vzz_1e21_V_per_m2": 3.17, "asymmetry": 0.9, "isotope": "105Pd", "quadrupole_coupling_size_MHz": 50.6, "highest_NQR_line_MHz": 13.6}, "Pd5": {"Vzz_1e21_V_per_m2": -6.47, "asymmetry": 0.16, "isotope": "105Pd", "quadrupole_coupling_size_MHz": 103, "highest_NQR_line_MHz": 30.8}}}, "ground_state": {"method": "r²SCAN", "program": "our DFT code", "energy_above_hull_meV_per_atom": 13, "magnetic_order": "none"}, "notes_on_the_results": {"notes": ["At Mg1, a coarser mesh of k-points changes the gradient by 8%.", "The gradient at Pd1, Pd2, Pd3, Pd4 and Pd5 is what is left of large parts that cancel. In our repeats of gradients over 0.3 × 10²¹ V/m² that passed our other checks, our DFT code's and VASP's sizes differed by over a quarter at 3 of 36 sites of Pd and 12 of 55 of Pt.", "At Mo, Pd1, Pd2, Pd3, Pd4 and Pd5, a coarser mesh of k-points may change the gradient by up to a quarter, or by 0.04 × 10²¹ V/m² where it is small.", "Where the asymmetry is near 1, Vzz's sign and axis say little."]}, "run_times": {"this_property": ["Our DFT code, r²SCAN single point with electric field gradients (16 atoms, 768 k-points): 16 s on 16 vCPUs (AMD EPYC).", "Our DFT code, r²SCAN single point with electric field gradients (16 atoms, 392 k-points): 55 s on 4 vCPUs (Intel Xeon).", "Together these used 7.9 vCPU-minutes."]}}